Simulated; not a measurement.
{"formula": "Sc4CuC2", "space_group": "Cmcm", "property": "electric field gradients and quadrupole couplings", "method": {"name": "r²SCAN", "program": "dft", "known_error": "In our tests on 74 crystals, none a known magnet or with a U, 83 quadrupole couplings lay typically 10% from the measured ones, but small ones can be far off, and in four salts with nearly degenerate d orbitals Fe's Mössbauer splittings were mostly 1.6 to 3 times too large."}, "notes": ["The gradients are for atoms at rest. Vzz is the tensor's principal value of largest size. A coupling is the size of eQVzz/h, for the isotope's tabulated quadrupole moment Q (Stone, IAEA, INDC(NDS)-0833, 2021). A site's number counts its element's sites in the structure's order.", "The gradients are those of the magnetic state, whose order, uneven filling of the orbitals or slight distortion can give a site a gradient or an asymmetry that the structure's symmetry forbids. Where it makes a site's atoms differ, the largest is given. An NQR line leaves out the hyperfine field of that order, which would split it.", "The remaining notes are on the crystal's structure and ground state.", "r²SCAN can give a metal moments that are too large, or that the real one lacks, and can choose the wrong order."], "caution": "Some of these results are doubtful; see the notes after them.", "values": {"sites": {"Sc1": {"Vzz_1e21_V_per_m2": 8.24, "asymmetry": 0.1, "isotope": "45Sc", "quadrupole_coupling_size_MHz": 43.8, "highest_NQR_line_MHz": 9.38}, "Sc2": {"Vzz_1e21_V_per_m2": -6.99, "asymmetry": 0.24, "isotope": "45Sc", "quadrupole_coupling_size_MHz": 37.2, "highest_NQR_line_MHz": 7.92}, "Sc3": {"Vzz_1e21_V_per_m2": -0.89, "asymmetry": 0.27, "isotope": "45Sc", "quadrupole_coupling_size_MHz": 4.73, "highest_NQR_line_MHz": 1.01}, "Cu": {"Vzz_1e21_V_per_m2": 2.53, "asymmetry": 0.59, "Vzz_axis": "along b", "isotope": "63Cu", "quadrupole_coupling_size_MHz": 13.5, "highest_NQR_line_MHz": 7.12}, "C": {"Vzz_1e21_V_per_m2": 0.58, "asymmetry": 0.83}}}, "structure": {"cell": {"a": 3.401, "b": 11.108, "c": 11.903}, "sites": [["Sc", "4a", 0, 0, 0], ["Sc", "4c", 0, 0.4336, 0.25], ["Sc", "8f", 0, 0.2627, 0.6034], ["Cu", "4c", 0, 0.1183, 0.25], ["C", "8f", 0, 0.3653, 0.0639]], "relaxed_in": "r²SCAN", "starting_structure": "a calculated one from the Alexandria database"}, "ground_state": {"method": "r²SCAN", "program": "dft", "energy_above_hull_meV_per_atom": 99, "magnetic_order": "antiferromagnetic"}, "notes_on_the_results": {"notes": ["By Löwdin's projections, Cu's d orbitals hold 9.71 electrons, and dxy + dx²−y² − (dxz + dyz)/2 − dz² is +0.02, with z along the axis of Vzz. These counts move charge from anions to cations, so they compare only between sites with like neighbours, and to about 0.03 electron. A positive imbalance makes Vzz more positive, but uneven p orbitals, which aren't counted, often outweigh it.", "At Sc1, Sc2, Sc3 and C, a coarser mesh of k-points may change the gradient by up to a quarter, or by 0.04 × 10²¹ V/m² where it is small.", "Where the asymmetry is near 1, Vzz's sign and axis say little."]}, "run_times": {"this_property": ["r²SCAN single point with electric field gradients, 2 runs (28 atoms, spin-polarised): 69 s (126 k-points) and 3.7 min (264 k-points) on 16 vCPUs.", "r²SCAN single point (28 atoms, 240 k-points, spin-polarised): 2.7 min on 16 vCPUs (AMD EPYC).", "Together these used 2.0 vCPU-hours."]}}